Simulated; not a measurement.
{"formula": "Tl9GdSe6", "space_group": "I4/m", "property": "orbital make-up of the electronic states", "method": {"name": "r²SCAN+rVV10, with Löwdin's projections of the states", "program": "our DFT code", "known_error": "In our tests on 61 crystals, our DFT code and VASP agreed within 0.05 eV on a centre and 1 point on a share nine times in ten, but another choice of orbitals often changes a share by 10 to 60% of itself, and typically moves a centre by 0.1 eV, or by 0.3 for an early metal's d and 0.7 for a metal's p."}, "notes": ["Our DFT code projects the states on free atoms' orbitals, made orthogonal by Löwdin's method, and our own script averages over energy, so counts and shares are approximate.", "A shell's centre is the mean energy of the middle 80% of its filled states, over all its element's atoms, and its marks are the means around their 10% and 90% points. Its count includes its share of the bonds, so a formally empty shell has one too.", "r²SCAN puts Gd's filled 4f states about 3 eV too high, and its empty ones too low.", "Energies are from the valence-band top, and states are counted down to −12 eV, or −17 for Tl 6s, Tl 6p, Gd 5d and Se 4p. A shell may have gaps between its marks, so its centre is a mean and needn't be a level. Weight in a distant band can pull a mark far out, and the centre too.", "The shares of the highest filled and the lowest empty state are means over any states that are degenerate with them. Those within 0.3 eV can differ, since a flatter band nearby can outweigh that state.", "The rest of the states lies in shells that aren't named, such as most elements' outer s, or in no orbital, as between the atoms. Most metals' empty p shells aren't projected on, so their neighbours' counts and shares take in part of that weight.", "The d shell of Gd is wide enough to take in part of the neighbours' states, so its weight in the filled states can be too high.", "These states are calculated without spin–orbit coupling, which would split Gd 4f, Se 4p and Tl 6p.", "The remaining notes are on the crystal's structure and ground state.", "Without spin–orbit coupling, a narrow gap in r²SCAN+rVV10 of a compound of Sb, Te, Hg or Tl can be too wide as well as too narrow.", "With spin–orbit coupling a gap in r²SCAN+rVV10 is usually too narrow, so it needn't be nearer the real one than the gap without.", "r²SCAN+rVV10 can choose the wrong magnetic order, or give one to a crystal that really has none."], "caution": "The crystal's structure or ground state is in some doubt; see the notes after the results.", "values": {"filled_shells": {"Tl 6s": {"electrons_per_atom": 1.7, "centre_eV": -5.15, "lower_mark_eV": -7.2, "upper_mark_eV": -1.3}, "Tl 6p": {"electrons_per_atom": 1.1, "centre_eV": null, "lower_mark_eV": null, "upper_mark_eV": -1.4}, "Gd 5d": {"electrons_per_atom": 1.8, "centre_eV": null, "lower_mark_eV": null, "upper_mark_eV": -1.4}, "Gd 4f": {"electrons_per_atom": 7.1, "centre_eV": -5.34, "lower_mark_eV": -5.4, "upper_mark_eV": -5.3}, "Se 4p": {"electrons_per_atom": 4.5, "centre_eV": -2.22, "lower_mark_eV": -5.0, "upper_mark_eV": -0.9}}, "shares_within_0.3_eV_of_the_valence_band_top_percent": {"Se 4p": 52, "Tl 6s": 34, "Tl 6p": 12, "the rest": 2}, "shares_within_0.3_eV_of_the_conduction_band_bottom_percent": {"Tl 6p": 68, "Se 4p": 7, "Gd 5d": 6, "Tl 6s": 5, "Gd 4f": 1, "the rest": 13}, "shares_of_the_highest_filled_state_percent": {"Se 4p": 50, "Tl 6s": 35, "Tl 6p": 12, "the rest": 2}, "shares_of_the_lowest_empty_state_percent": {"Tl 6p": 74, "Tl 6s": 9, "Gd 5d": 3, "Se 4p": 2, "Gd 4f": 1, "the rest": 12}, "other_spins_edge_below_the_valence_band_top_eV": 0.01, "other_spins_edge_above_the_conduction_band_bottom_eV": 0.0, "top_and_bottom_have_opposite_spins": false}, "structure": {"cell": {"a": 8.461, "c": 12.811}, "sites": [["Tl", "2a", 0, 0, 0], ["Tl", "16i", 0.1469, 0.3476, 0.3436], ["Gd", "2b", 0, 0, 0.5], ["Se", "4e", 0, 0, 0.2741], ["Se", "8h", 0.1823, 0.3548, 0]], "relaxed_in": "r²SCAN+rVV10", "starting_structure": "a calculated one, made by putting other elements into a structure from the Materials Project or the Crystallography Open Database and relaxing it with the learned potential PET-OMat"}, "ground_state": {"method": "r²SCAN+rVV10", "program": "our DFT code", "energy_above_hull_meV_per_atom": 11, "magnetic_order": "ferromagnetic", "kind_of_order_is_decided_in_this_method": false}, "notes_on_the_results": {"notes": ["Part of Tl 6p lies far down, among the s bands, which pull its lower mark down to −12.2 eV, and can pull its centre too, which comes out at −4.42 eV, so neither is given as a value.", "Part of Gd 5d lies far down, among the s bands, which pull its lower mark down to −11.8 eV, and can pull its centre too, which comes out at −3.86 eV, so neither is given as a value.", "The remaining notes are on the crystal's structure and ground state.", "The magnetic order is undecided, since the lowest states are too close to rank with confidence. The spins lie 8.5 Å or more apart and hardly couple, so they would be paramagnetic at all but the lowest temperatures."]}, "run_times": {"this_property": ["Our DFT code, r²SCAN+rVV10 single point with density of states (16 atoms, 5×5×5 k-mesh, 9×9×9 k-mesh for the density of states, spin-polarised): 3.6 min on 16 vCPUs (Intel Xeon)."]}}